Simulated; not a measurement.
{"formula": "Ba3(BO3)As", "space_group": "P6_3/mmc", "property": "shifts of the vibrations at Γ with pressure", "method": {"name": "harmonic modes at Γ, from force constants by perturbation theory in r²SCAN, in cells with 2% less and more volume, with the shape and atoms relaxed", "program": "The DFT code, with our own scripts for the modes and their slopes", "known_error": "In our tests on 14 insulators without moments, half of 62 measured slopes, all under 10 cm⁻¹ per GPa, were met within 0.4, and nine in ten within 1.1."}, "notes": ["A Grüneisen parameter is −d ln ν/d ln V, and a slope is that times the frequency over the bulk modulus, both at zero pressure and 0 K.", "Under 50 cm⁻¹ neither a Grüneisen parameter nor a slope counts as a value, since a small error in the forces can change them much.", "In our tests, two codes' Grüneisen parameters differed by up to 0.15 for lines above 170 cm⁻¹, and mostly by up to 0.4 for those from 90 to 150, and none under 90 was compared. For a line near 90 cm⁻¹ that pressure softens fast, they were −5.9 and −4.4.", "Polar modes are taken at their transverse frequencies.", "The remaining notes are on the crystal's structure and ground state.", "The gap in r²SCAN is typically 20 to 30% too narrow, by our tests."], "structure": {"cell": {"a": 5.534, "c": 13.914}, "sites": [["Ba", "2b", 0, 0, 0.25], ["Ba", "4f", "1/3", "2/3", 0.6021], ["B", "2c", "1/3", "2/3", 0.25], ["As", "2a", 0, 0, 0], ["O", "6h", 0.4782, 0.9564, 0.25]], "relaxed_in": "r²SCAN", "starting_structure": "a measured one from the Crystallography Open Database"}, "values": {"highest_mode_slope_cm-1_per_GPa": 7.6, "highest_mode_gruneisen_parameter": 0.29, "least_gruneisen_parameter_of_modes_from_50_cm-1": -0.1, "modes": [{"frequency_cm-1": 47, "symmetry": "E2g", "allowed_in": "Raman", "gruneisen_parameter": null, "slope_cm-1_per_GPa": null, "kinetic_energy_and_motion": "Ba 86%"}, {"frequency_cm-1": 57, "symmetry": "E2u", "allowed_in": "neither Raman nor infrared", "gruneisen_parameter": -0.1, "slope_cm-1_per_GPa": -0.1, "kinetic_energy_and_motion": "Ba 71%, As 29%"}, {"frequency_cm-1": 60, "symmetry": "B1g", "allowed_in": "neither Raman nor infrared", "gruneisen_parameter": 0.9, "slope_cm-1_per_GPa": 1.2, "kinetic_energy_and_motion": "Ba 83%"}, {"frequency_cm-1": 81, "symmetry": "E1g", "allowed_in": "Raman", "gruneisen_parameter": 1.6, "slope_cm-1_per_GPa": 2.7, "kinetic_energy_and_motion": "Ba 100%"}, {"frequency_cm-1": 86, "symmetry": "A2u", "allowed_in": "infrared", "gruneisen_parameter": 1.4, "slope_cm-1_per_GPa": 2.6, "kinetic_energy_and_motion": "Ba 99%"}, {"frequency_cm-1": 93, "symmetry": "B1g", "allowed_in": "neither Raman nor infrared", "gruneisen_parameter": 1.4, "slope_cm-1_per_GPa": 2.8, "kinetic_energy_and_motion": "Ba 100%"}, {"frequency_cm-1": 95, "symmetry": "E1u", "allowed_in": "infrared", "gruneisen_parameter": 1.2, "slope_cm-1_per_GPa": 2.5, "kinetic_energy_and_motion": "As 66%, Ba 29%"}, {"frequency_cm-1": 97, "symmetry": "E2u", "allowed_in": "neither Raman nor infrared", "gruneisen_parameter": 2.6, "slope_cm-1_per_GPa": 5.4, "kinetic_energy_and_motion": "As 68%, Ba 29%"}, {"frequency_cm-1": 101, "symmetry": "B2u", "allowed_in": "neither Raman nor infrared", "gruneisen_parameter": 1.9, "slope_cm-1_per_GPa": 4.1, "kinetic_energy_and_motion": "Ba 68%, As 32%"}, {"frequency_cm-1": 106, "symmetry": "E1u", "allowed_in": "infrared", "gruneisen_parameter": 1.6, "slope_cm-1_per_GPa": 3.6, "kinetic_energy_and_motion": "Ba 76%, As 20%"}, {"frequency_cm-1": 107, "symmetry": "E2g", "allowed_in": "Raman", "gruneisen_parameter": 0.9, "slope_cm-1_per_GPa": 2.0, "kinetic_energy_and_motion": "Ba 95%"}, {"frequency_cm-1": 110, "symmetry": "A2u", "allowed_in": "infrared", "gruneisen_parameter": 3.1, "slope_cm-1_per_GPa": 7.4, "kinetic_energy_and_motion": "As 77%, Ba 20%"}, {"frequency_cm-1": 128, "symmetry": "A1g", "allowed_in": "Raman", "gruneisen_parameter": 0.8, "slope_cm-1_per_GPa": 2.1, "kinetic_energy_and_motion": "Ba 100%"}, {"frequency_cm-1": 155, "symmetry": "B2u", "allowed_in": "neither Raman nor infrared", "gruneisen_parameter": 1.3, "slope_cm-1_per_GPa": 4.4, "kinetic_energy_and_motion": "As 68%, Ba 32%"}, {"frequency_cm-1": 179, "symmetry": "E2u", "allowed_in": "neither Raman nor infrared", "gruneisen_parameter": 0.6, "slope_cm-1_per_GPa": 2.3, "kinetic_energy_and_motion": "O 96%; turns BO₃ groups"}, {"frequency_cm-1": 179, "symmetry": "E1g", "allowed_in": "Raman", "gruneisen_parameter": 0.57, "slope_cm-1_per_GPa": 2.2, "kinetic_energy_and_motion": "O 100%; turns BO₃ groups"}, {"frequency_cm-1": 192, "symmetry": "A2u", "allowed_in": "infrared", "gruneisen_parameter": 1.2, "slope_cm-1_per_GPa": 5.0, "kinetic_energy_and_motion": "O 67%, B 18%; shifts BO₃ groups"}, {"frequency_cm-1": 197, "symmetry": "E1u", "allowed_in": "infrared", "gruneisen_parameter": 1.71, "slope_cm-1_per_GPa": 7.3, "kinetic_energy_and_motion": "O 68%, Ba 19%; shifts BO₃ groups"}, {"frequency_cm-1": 198, "symmetry": "E2g", "allowed_in": "Raman", "gruneisen_parameter": 1.71, "slope_cm-1_per_GPa": 7.3, "kinetic_energy_and_motion": "O 68%, Ba 19%; shifts BO₃ groups"}, {"frequency_cm-1": 211, "symmetry": "B1u", "allowed_in": "neither Raman nor infrared", "gruneisen_parameter": 1.62, "slope_cm-1_per_GPa": 7.4, "kinetic_energy_and_motion": "O 100%; turns BO₃ groups"}, {"frequency_cm-1": 211, "symmetry": "A2g", "allowed_in": "neither Raman nor infrared", "gruneisen_parameter": 1.63, "slope_cm-1_per_GPa": 7.4, "kinetic_energy_and_motion": "O 100%; turns BO₃ groups"}, {"frequency_cm-1": 257, "symmetry": "B1g", "allowed_in": "neither Raman nor infrared", "gruneisen_parameter": 0.9, "slope_cm-1_per_GPa": 5.0, "kinetic_energy_and_motion": "O 63%, B 20%, Ba 17%; shifts BO₃ groups"}, {"frequency_cm-1": 573, "symmetry": "E1u", "allowed_in": "infrared", "gruneisen_parameter": 0.23, "slope_cm-1_per_GPa": 2.8, "kinetic_energy_and_motion": "O 92%; bends BO₃ groups"}, {"frequency_cm-1": 573, "symmetry": "E2g", "allowed_in": "Raman", "gruneisen_parameter": 0.23, "slope_cm-1_per_GPa": 2.9, "kinetic_energy_and_motion": "O 92%; bends BO₃ groups"}, {"frequency_cm-1": 732, "symmetry": "A2u", "allowed_in": "infrared", "gruneisen_parameter": -0.07, "slope_cm-1_per_GPa": -1.1, "kinetic_energy_and_motion": "B 80%, O 20%; bends BO₃ groups"}, {"frequency_cm-1": 742, "symmetry": "B1g", "allowed_in": "neither Raman nor infrared", "gruneisen_parameter": -0.05, "slope_cm-1_per_GPa": -0.8, "kinetic_energy_and_motion": "B 77%, O 23%; bends BO₃ groups"}, {"frequency_cm-1": 904, "symmetry": "B2u", "allowed_in": "neither Raman nor infrared", "gruneisen_parameter": 0.28, "slope_cm-1_per_GPa": 5.5, "kinetic_energy_and_motion": "O 100%; stretches B–O symmetrically"}, {"frequency_cm-1": 904, "symmetry": "A1g", "allowed_in": "Raman", "gruneisen_parameter": 0.28, "slope_cm-1_per_GPa": 5.5, "kinetic_energy_and_motion": "O 100%; stretches B–O symmetrically"}, {"frequency_cm-1": 1197, "symmetry": "E1u", "allowed_in": "infrared", "gruneisen_parameter": 0.29, "slope_cm-1_per_GPa": 7.5, "kinetic_energy_and_motion": "B 76%, O 24%; stretches B–O antisymmetrically"}, {"frequency_cm-1": 1198, "symmetry": "E2g", "allowed_in": "Raman", "gruneisen_parameter": 0.29, "slope_cm-1_per_GPa": 7.6, "kinetic_energy_and_motion": "B 76%, O 24%; stretches B–O antisymmetrically"}], "bulk_modulus_GPa": 46, "percent_change_of_axes_for_1_percent_of_volume": {"a": 0.21, "c": 0.59}}, "ground_state": {"method": "r²SCAN", "program": "dft", "energy_above_hull_meV_per_atom": 0, "magnetic_order": "none"}, "notes_on_the_results": {"notes": ["A separate calculation of its harmonic spectrum, by frozen waves, found no imaginary mode at its own wavevectors."]}, "run_times": {"this_property": ["r²SCAN relaxation in a fixed cell, 5 runs (16 atoms, 147 k-points): from 6 s (1 step) to 12 s (4 steps) on 16 vCPUs (AMD EPYC), summing to 44 s.", "r²SCAN DFPT Γ-point phonons with their ground state, 3 runs (16 atoms, 50 k-points): 25 to 34 s each on 16 vCPUs, summing to 87 s.", "Together these used 35 vCPU-minutes."]}}